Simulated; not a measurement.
{"formula": "GeO2", "space_group": "P3_121", "property": "core-level binding energy in X-ray photoemission", "of": {"line": "O 1s"}, "method": {"name": "HSE06 without the valence electrons' spin–orbit coupling, with a core electron taken out of one atom in a supercell of 54 atoms, and the valence electrons relaxed (ΔSCF)", "program": "dft", "known_error": "In our tests without moments, this calculation in HSE06 missed 25 measured lines of B to Ti by 0.45 eV on average, mostly on the low side."}, "notes": ["The hole leaves the supercell charged. The DFT code adds 0.74 eV for its periodic images, with the electrons' permittivity of 2.9 to 3.0 that it gives in r²SCAN.", "Counted from the valence band's top, an energy tells as much of that top as of the atom's charge, and a spectrum that is counted from the Fermi level would lie higher.", "The energies are the calculation's own, with no measured line to set their scale. In the supercell, the DFT code's search for a lower state of the electrons was off. Satellites, vibrations and surfaces are left out.", "The remaining notes are on the crystal's structure and ground state.", "A real form can lie above another if it is made at high pressure or temperature. DFT can also misrank two forms, as r²SCAN puts rutile above anatase, and hcp Co above bcc.", "The gap in r²SCAN is typically 20 to 30% too narrow, by our tests."], "values": {"binding_energy_from_the_valence_band_top_eV": 527.07, "counted_from": "the valence band's top"}, "structure": {"cell": {"a": 4.988, "c": 5.676}, "sites": [["Ge", "3a", 0.4511, 0, "1/3"], ["O", "6c", 0.093, 0.6969, 0.4233]], "relaxed_in": "r²SCAN", "starting_structure": "a measured one from the Crystallography Open Database"}, "ground_state": {"method": "r²SCAN", "program": "dft", "energy_above_hull_meV_per_atom": 58, "magnetic_order": "none"}, "notes_on_the_results": {"notes": ["The same calculation in plain r²SCAN gives 528.62 eV. Part of that difference is the core's own, and alike in all of the element's crystals.", "The remaining notes are on the crystal's structure and ground state.", "The crystal lies 58 meV per atom above another structure of this formula, one from the Materials Project in space group P4_2/mnm."]}, "run_times": {"this_property": ["HSE06 single point (9 atoms, 48 k-points): 10 s on 16 vCPUs (AMD EPYC).", "r²SCAN DFPT permittivity and Born charges with their ground state (9 atoms, 100 k-points, 100-point k-mesh for the density and further k-points of its own for the field's response): 15 s on 4 vCPUs (AMD EPYC).", "pydefect, image-charge correction: 2 s on 4 vCPUs (Intel Xeon).", "HSE06 ΔSCF core-level binding energy from a ground state and a spin-polarised core-hole run (54 atoms, 2×2×2 k-mesh): 7.5 min on 32 vCPUs (AMD EPYC).", "r²SCAN single point (9 atoms, 48 k-points): 6 s on 4 vCPUs (AMD EPYC).", "r²SCAN ΔSCF core-level binding energy from a ground state and a spin-polarised core-hole run (54 atoms, 2×2×2 k-mesh): 53 s on 16 vCPUs (AMD EPYC).", "Together these used 4.3 vCPU-hours."]}}